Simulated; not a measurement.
{"formula": "Lu2HgO4", "space_group": "C2/m", "property": "orbital make-up of the electronic states", "method": {"name": "r²SCAN, with Löwdin's projections of the states", "program": "our DFT code", "known_error": "In our tests on 61 crystals, our DFT code and VASP agreed within 0.05 eV on a centre and 1 point on a share nine times in ten, but another choice of orbitals often changes a share by 10 to 60% of itself, and typically moves a centre by 0.1 eV, or by 0.3 for an early metal's d and 0.7 for a metal's p."}, "notes": ["Our DFT code projects the states on free atoms' orbitals, made orthogonal by Löwdin's method, and our own script averages over energy, so counts and shares are approximate.", "A shell's centre is the mean energy of the middle 80% of its filled states, over all its element's atoms, and its marks are the means around their 10% and 90% points. Its count includes its share of the bonds, so a formally empty shell has one too.", "What a shell has below the lowest energy that is counted, as in the 2s bands of N, O and F, is left out, so its count can be short.", "Energies are from the valence-band top, and states are counted down to −12 eV, or −17 for Hg 5d. A shell may have gaps between its marks, so its centre is a mean and needn't be a level. Weight in a distant band can pull a mark far out, and the centre too.", "The shares of the highest filled and the lowest empty state are means over any states that are degenerate with them. Those within 0.3 eV can differ, since a flatter band nearby can outweigh that state.", "The d shell of Lu is wide enough to take in part of the neighbours' states, so its weight in the filled states can be too high.", "r²SCAN puts Lu's filled 4f levels too high, so their centre is too shallow, and their share of the highest filled states can be too high.", "These states are calculated without spin–orbit coupling, which would split Hg 5d and Lu 4f.", "The remaining notes are on the crystal's structure and ground state.", "The gap in r²SCAN is typically 20 to 30% too narrow, by our tests."], "caution": "Some of these results are doubtful; see the notes after them.", "values": {"filled_shells": {"Lu 5d": {"electrons_per_atom": 1.2, "centre_eV": -2.67, "lower_mark_eV": -4.8, "upper_mark_eV": -0.8}, "Lu 4f": {"electrons_per_atom": 14.0, "centre_eV": -1.75, "lower_mark_eV": -2.2, "upper_mark_eV": -1.2}, "Hg 5d": {"electrons_per_atom": 9.7, "centre_eV": -6.16, "lower_mark_eV": -7.0, "upper_mark_eV": -3.7}, "O 2p": {"electrons_per_atom": 5.0, "centre_eV": -2.05, "lower_mark_eV": -4.5, "upper_mark_eV": -0.4}}, "shares_within_0.3_eV_of_the_valence_band_top_percent": {"O 2p": 77, "Lu 4f": 13, "Hg 5d": 3, "Lu 5d": 3, "the rest": 3}, "shares_within_0.3_eV_of_the_conduction_band_bottom_percent": {"O 2p": 33, "Hg 5d": 13, "Lu 5d": 5, "the rest": 49}, "shares_of_the_highest_filled_state_percent": {"O 2p": 77, "Lu 4f": 15, "Hg 5d": 2, "Lu 5d": 2, "the rest": 3}, "shares_of_the_lowest_empty_state_percent": {"O 2p": 31, "Hg 5d": 14, "Lu 5d": 4, "Lu 4f": 1, "the rest": 49}}, "structure": {"cell": {"a": 13.432, "b": 3.504, "c": 9.986, "beta": 123.26}, "sites": [["Lu", "4i", 0.1192, 0, 0.4637], ["Lu", "4i", 0.3412, 0, 0.1979], ["Hg", "4i", 0.3872, 0, 0.839], ["O", "4i", 0.0829, 0, 0.6524], ["O", "4i", 0.2656, 0, 0.3879], ["O", "4i", 0.298, 0, 0.9467], ["O", "4i", 0.4655, 0, 0.7178]], "relaxed_in": "r²SCAN", "starting_structure": "a calculated one, made by putting other elements into a structure from the Materials Project or the Crystallography Open Database and relaxing it with the learned potential PET-OMat"}, "ground_state": {"method": "r²SCAN", "program": "our DFT code", "energy_above_hull_meV_per_atom": 17, "magnetic_order": "none"}, "notes_on_the_results": {"notes": ["The rest of the states lies in shells that aren't named, such as most elements' outer s, or in no orbital, as between the atoms. At the conduction-band bottom it is so large that the named shells are a poor description. Most metals' empty p shells aren't projected on, so their neighbours' counts and shares take in part of that weight."]}, "run_times": {"this_property": ["Our DFT code, r²SCAN single point with density of states (14 atoms, 8×8×8 k-mesh, 17×17×17 k-mesh for the density of states): 3.1 min on 16 vCPUs (Intel Xeon)."]}}